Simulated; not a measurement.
{"formula": "Y4RhBr5", "space_group": "C2/m", "property": "electric field gradients and quadrupole couplings", "method": {"name": "r²SCAN+rVV10", "program": "dft", "known_error": "In our tests on 74 crystals, none a known magnet or with a U, 83 quadrupole couplings lay typically 10% from the measured ones, but small ones can be far off, and in four salts with nearly degenerate d orbitals Fe's Mössbauer splittings were mostly 1.6 to 3 times too large."}, "notes": ["The gradients are for atoms at rest. Vzz is the tensor's principal value of largest size. A coupling is the size of eQVzz/h, for the isotope's tabulated quadrupole moment Q (Stone, IAEA, INDC(NDS)-0833, 2021). A site's number counts its element's sites in the structure's order.", "The remaining notes are on the crystal's structure and ground state.", "Without a U, r²SCAN+rVV10 can turn an insulating oxide or halide with moments into a metal.", "r²SCAN+rVV10 can give a metal moments that are too large, or that the real one lacks, and can choose the wrong order."], "caution": "Some of these results are doubtful; see the notes after them.", "values": {"sites": {"Y1": {"Vzz_1e21_V_per_m2": -5.41, "asymmetry": 0.45}, "Y2": {"Vzz_1e21_V_per_m2": 6.79, "asymmetry": 0.2}, "Rh": {"Vzz_1e21_V_per_m2": -9.4, "asymmetry": 0.78}, "Br1": {"Vzz_1e21_V_per_m2": -11.8, "asymmetry": 0.24, "isotope": "79Br", "quadrupole_coupling_size_MHz": 87.9, "highest_NQR_line_MHz": 44.4}, "Br2": {"Vzz_1e21_V_per_m2": 4.13, "asymmetry": 0.5, "isotope": "79Br", "quadrupole_coupling_size_MHz": 30.8, "highest_NQR_line_MHz": 16.0}, "Br3": {"Vzz_1e21_V_per_m2": 3.24, "asymmetry": 0.86, "Vzz_axis": "at 47° to its shortest bond (to Y)", "isotope": "79Br", "quadrupole_coupling_size_MHz": 24.2, "highest_NQR_line_MHz": 13.5}}}, "structure": {"cell": {"a": 18.239, "b": 3.959, "c": 8.377, "beta": 104}, "sites": [["Y", "4i", 0.1501, 0, 0.0839], ["Y", "4i", 0.4976, 0, 0.78], ["Rh", "2a", 0, 0, 0], ["Br", "2c", 0, 0, 0.5], ["Br", "4i", 0.3233, 0, 0.1617], ["Br", "4i", 0.3273, 0, 0.6554]], "relaxed_in": "r²SCAN+rVV10", "starting_structure": "a calculated one from the Alexandria database"}, "ground_state": {"method": "r²SCAN+rVV10", "program": "dft", "energy_above_hull_meV_per_atom": 15, "magnetic_order": "ferrimagnetic", "kind_of_order_is_decided_in_this_method": false}, "notes_on_the_results": {"notes": ["By Löwdin's projections, Br1's p orbital along the axis of Vzz holds 1.90 electrons, and the two across it 1.78 each on average; Br2's p orbital along the axis of Vzz holds 1.77 electrons, and the two across it 1.82 each on average; Br3's p orbital along the axis of Vzz holds 1.79 electrons, and the two across it 1.80 each on average. These counts move charge from anions to cations, so they compare only between sites with like neighbours, and to about 0.03 electron. In our tests an imbalance of under 0.2 electron followed the gradient poorly.", "At Y1, Y2 and Rh, a coarser mesh of k-points may change the gradient by up to a quarter, or by 0.04 × 10²¹ V/m² where it is small.", "The gradients are those of the magnetic state, whose order, uneven filling of the orbitals or slight distortion can give a site a gradient or an asymmetry that the structure's symmetry forbids. Where it makes a site's atoms differ, the largest is given. Vzz runs from −5.41 to −5.17 at Y1 and from −9.40 to −8.78 at Rh. An NQR line leaves out the hyperfine field of that order, which would split it.", "Where the asymmetry is near 1, Vzz's sign and axis say little.", "The remaining notes are on the crystal's structure and ground state.", "Each spin is spread over several atoms or lies between them. The spin density's absolute value adds up to 1.22 μB per formula unit, and the moments within atomic spheres, without their signs, to 0.21. The state that counts as parallel spins has a net moment of 1.01 μB per formula unit.", "In its magnetic order, a distortion shifts atoms by up to 0.01 Å, which is averaged out in the structure that is given.", "Another opposed order of its spins, which wasn't relaxed, may lie as low, and would have somewhat different moments and bands."]}, "run_times": {"this_property": ["r²SCAN+rVV10 single point with electric field gradients (20 atoms, 336 k-points, spin-polarised): 18 min on 16 vCPUs (Intel Xeon).", "r²SCAN+rVV10 single point with electric field gradients (20 atoms, 168 k-points, spin-polarised): 19 min on 32 vCPUs (Intel Xeon).", "r²SCAN+rVV10 single point with electric field gradients, with its SCF unconverged, 2 runs (20 atoms, 168 k-points, spin-polarised): 9.1 to 22 min each on 16 vCPUs (Intel Xeon).", "r²SCAN+rVV10 single point (20 atoms, 200 k-points, spin-polarised): 4.2 min on 16 vCPUs (Intel Xeon).", "Together these used 25 vCPU-hours."]}}